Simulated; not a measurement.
{"material": "amorphous Zr₅₅Ir₃₇Ni₈", "family": "amorphous metals", "design": {"base": "Zr", "second": "Ir", "second_percent": 37, "third": "Ni", "third_percent": 8, "fourth": null, "fourth_percent": 0}, "nominal_atomic_percent": {"Ir": 37.0, "Ni": 8.0, "Zr": 55.0}, "method": "One cell of this glass, which learned potentials quenched from the melt and DFT then relaxed. One cell's values scatter about the glass's. So fast a quench leaves more disorder than a real glass has, and the composition may really crystallise or unmix. VASP then calculated the cells in r²SCAN at one k-point, without spin. A cell counts as relaxed if no force is over 0.15 eV/Å. For the moduli, our DFT code relaxed the atoms of this cell further, to a tolerance of 0.01 eV/Å, in r²SCAN at one k-point, at VASP's volume and with spin treated as in VASP. No atom moved by more than 0.03 Å. Our DFT code then relaxed the atoms again under each of six strains, at ±1%. A cell gives no moduli if an atom then moves by over 0.15 Å. One k-point is coarse for a metal, so a finer mesh could move the moduli either way. The moduli are Voigt's averages, an upper bound. Neighbours are counted within the mean of their solid-angle shells, and their means are over the atoms. The mean bond length averages each kind of bond's median. The formation energy is from the elements' crystals and molecules, whose runs had their own cutoff and k-meshes, with no correction.", "check_against_measurements": {"summary": "Against measurements on amorphous metals, this method's mean error, and its root-mean-square error in a change, were: density 3% high and 9% (31 cases); Young's modulus 9% low and 17% (58 cases, and 2 with no value). Over amorphous materials of all sorts, they were 1% high and 2% for 50 bond lengths, and 1% high and 13% for 53 coordination numbers. No formation energy or thermal conductivity was compared. Magnetisations were compared almost only for alloys rich in Fe, Co and Ni. The spins start parallel, so a dilute alloy can keep a moment here and really be no ferromagnet, as Co₄₅Y₅₅ did, with 0.12 T. Moduli for which DFT relaxed the atoms under strain, as here, weren't compared with measurements. In those that were, a learned potential proposed how the atoms shift, which relaxes them less fully, and so gives stiffer values. So this record's method is probably further below measured moduli, on average, than that comparison shows.", "properties": {"density": {"bar": "missed, with an error in a change of 9%, against a bar of 5.5% and 80% for predicting no change", "least_change_taken_as_resolved": "10%"}, "Young's modulus": {"bar": "unchecked", "least_change_taken_as_resolved": "22%"}}}, "atoms_in_the_cell": {"Ir": 38, "Ni": 8, "Zr": 56}, "density_g_per_cm3": 11.111, "youngs_modulus_gpa": 77.266, "mean_coordination": 11.98, "mean_bond_length_angstrom": 2.998, "formation_energy_ev_per_atom": -0.714, "bulk_modulus_gpa": 147.078, "shear_modulus_gpa": 27.352, "failures": [], "structure_from_the_learned_potential": {"cubic_cell_side_angstrom": 12.446, "positions_angstrom": {"Ir": [[7.419, 11.883, 11.851], [8.953, 4.313, 5.614], [5.125, 6.681, 5.23], [10.458, 4.681, 8.121], [7.363, 5.712, 2.098], [2.854, 10.58, 3.861], [11.985, 0.455, 1.731], [4.597, 4.84, 12.224], [0.641, 3.115, 5.17], [2.438, 1.509, 11.141], [1.56, 6.872, 6.903], [4.983, 3.585, 7.996], [1.716, 6.193, 9.696], [9.313, 0.92, 2.818], [7.228, 9.746, 1.234], [3.879, 12.352, 1.9], [6.193, 10.913, 6.354], [4.169, 0.944, 9.151], [3.374, 2.777, 4.215], [0.341, 7.944, 4.846], [4.047, 7.117, 1.197], [10.29, 7.205, 11.64], [6.23, 7.646, 9.498], [12.02, 4.777, 1.091], [3.304, 11.768, 6.762], [2.768, 10.026, 10.902], [9.651, 12.174, 10.45], [8.626, 3.767, 10.67], [10.685, 9.419, 3.384], [5.69, 2.397, 2.851], [12.264, 0.635, 10.816], [9.561, 9.145, 8.661], [8.653, 0.862, 7.859], [6.972, 5.789, 7.266], [5.852, 9.742, 11.176], [5.611, 10.616, 3.474], [1.733, 8.538, 0.93], [10.072, 5.378, 3.056]], "Ni": [[0.344, 0.523, 6.081], [11.391, 9.162, 0.602], [12.176, 9.676, 8.218], [4.898, 2.489, 11.071], [9.417, 6.728, 6.93], [0.703, 3.007, 10.022], [8.819, 10.924, 6.459], [0.266, 1.626, 8.158]], "Zr": [[1.978, 5.594, 0.139], [9.679, 1.518, 0.073], [6.53, 7.131, 12.431], [4.661, 10.496, 8.829], [10.511, 2.222, 9.477], [1.772, 12.07, 9.084], [12.086, 7.145, 2.293], [0.436, 2.518, 0.223], [10.897, 11.954, 4.419], [9.837, 11.066, 1.324], [4.233, 9.828, 1.058], [0.581, 4.301, 7.761], [6.667, 3.26, 0.416], [8.686, 9.332, 11.241], [8.143, 10.12, 4.066], [2.061, 8.861, 8.534], [9.366, 5.021, 0.423], [7.951, 3.418, 7.871], [3.118, 3.918, 9.965], [4.769, 5.029, 2.659], [2.588, 7.77, 3.436], [1.701, 11.94, 0.202], [3.596, 2.372, 1.003], [2.807, 2.007, 6.84], [1.505, 0.783, 3.594], [2.76, 5.131, 5.454], [10.951, 11.809, 7.841], [4.207, 9.251, 5.774], [10.703, 2.354, 6.23], [7.202, 1.534, 10.238], [1.057, 10.492, 5.869], [1.546, 4.244, 2.873], [7.941, 0.787, 5.184], [0.584, 10.28, 2.538], [9.047, 7.945, 1.76], [5.886, 0.923, 7.307], [8.776, 6.49, 9.549], [4.637, 0.381, 4.547], [5.911, 8.045, 3.08], [4.315, 6.412, 7.793], [11.686, 7.174, 8.329], [8.099, 6.555, 4.666], [11.246, 2.853, 3.061], [11.678, 10.535, 10.74], [4.765, 12.31, 11.596], [11.48, 5.596, 5.289], [7.653, 11.032, 8.927], [6.845, 0.14, 1.912], [5.791, 3.825, 5.489], [3.868, 7.58, 10.847], [7.218, 8.488, 7.037], [8.138, 3.327, 3.204], [6.15, 4.926, 10.049], [10.488, 8.925, 6.022], [11.661, 4.993, 10.717], [0.501, 7.976, 11.193]]}}, "structure_relaxed_by_dft": {"cubic_cell_side_angstrom": 12.44, "positions_angstrom": {"Ir": [[7.408, 11.871, 11.842], [8.861, 4.304, 5.63], [5.177, 6.633, 5.213], [10.383, 4.671, 8.082], [7.262, 5.794, 2.08], [2.876, 10.699, 3.914], [11.984, 0.407, 1.739], [4.575, 4.822, 12.2], [0.629, 3.134, 5.213], [2.393, 1.491, 11.16], [1.432, 6.886, 6.885], [4.938, 3.551, 7.999], [1.693, 6.207, 9.681], [9.289, 0.962, 2.816], [7.267, 9.785, 1.23], [3.923, 12.388, 1.906], [6.187, 10.894, 6.327], [4.093, 0.912, 9.125], [3.318, 2.751, 4.184], [0.424, 7.991, 4.75], [4.306, 7.112, 1.171], [10.34, 7.249, 11.642], [6.222, 7.637, 9.443], [11.98, 4.779, 1.052], [3.323, 11.755, 6.777], [2.83, 10.037, 10.893], [9.632, 12.14, 10.434], [8.654, 3.759, 10.691], [10.737, 9.429, 3.346], [5.678, 2.395, 2.919], [12.209, 0.643, 10.828], [9.606, 9.159, 8.614], [8.618, 0.844, 7.846], [6.979, 5.768, 7.31], [5.864, 9.71, 11.162], [5.598, 10.62, 3.467], [1.887, 8.466, 0.888], [10.039, 5.458, 3.101]], "Ni": [[0.324, 0.463, 6.106], [11.499, 9.221, 0.591], [12.204, 9.669, 8.153], [4.864, 2.467, 11.046], [9.39, 6.756, 6.942], [0.684, 2.981, 10.036], [8.816, 10.884, 6.46], [0.311, 1.609, 8.131]], "Zr": [[2.015, 5.623, 0.248], [9.699, 1.602, 12.428], [6.684, 7.154, 12.293], [4.658, 10.444, 8.824], [10.526, 2.209, 9.405], [1.756, 11.976, 9.138], [12.129, 7.146, 2.265], [0.406, 2.478, 0.27], [10.875, 11.93, 4.381], [9.823, 11.113, 1.311], [4.287, 9.855, 1.068], [0.495, 4.339, 7.795], [6.629, 3.256, 0.398], [8.709, 9.344, 11.24], [8.104, 10.207, 4.075], [2.072, 8.817, 8.512], [9.331, 5.082, 0.453], [7.947, 3.391, 7.914], [3.061, 3.937, 9.992], [4.676, 4.951, 2.692], [2.68, 7.638, 3.329], [1.644, 11.864, 0.197], [3.567, 2.369, 0.994], [2.754, 2.009, 6.837], [1.46, 0.751, 3.634], [2.792, 5.159, 5.5], [10.913, 11.791, 7.783], [4.226, 9.214, 5.732], [10.712, 2.37, 6.207], [7.185, 1.516, 10.229], [1.071, 10.493, 5.89], [1.495, 4.243, 2.964], [7.95, 0.802, 5.176], [0.681, 10.18, 2.565], [9.085, 8.0, 1.798], [5.852, 0.89, 7.355], [8.779, 6.5, 9.596], [4.603, 0.395, 4.582], [5.983, 8.067, 3.072], [4.33, 6.401, 7.807], [11.639, 7.193, 8.419], [8.08, 6.561, 4.663], [11.163, 2.908, 3.042], [11.617, 10.479, 10.641], [4.74, 12.304, 11.598], [11.493, 5.609, 5.336], [7.639, 10.978, 8.958], [6.807, 0.185, 1.893], [5.789, 3.828, 5.493], [3.888, 7.593, 10.856], [7.238, 8.481, 7.045], [8.092, 3.384, 3.198], [6.126, 4.894, 10.032], [10.481, 8.907, 5.953], [11.635, 4.964, 10.754], [0.548, 7.977, 11.192]]}}, "run_times": ["tight r²SCAN relaxation in our DFT code, 6 runs (98 to 102 atoms): 56 to 182 s each on 16 vCPUs (AMD EPYC, Intel Xeon).", "r²SCAN relaxations in our DFT code at a strain of each sign, 14 runs (98 to 102 atoms): 104 to 472 s each on 16 vCPUs (AMD EPYC, Intel Xeon)."]}